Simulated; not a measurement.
{"material": "amorphous Zr₇₄Mo₂₆", "family": "amorphous metals", "design": {"base": "Zr", "second": "Mo", "second_percent": 26, "third": null, "third_percent": 0, "fourth": null, "fourth_percent": 0}, "nominal_atomic_percent": {"Mo": 26.0, "Zr": 74.0}, "method": "One cell of this glass, which learned potentials quenched from the melt and DFT then relaxed. One cell's values scatter about the glass's. So fast a quench leaves more disorder than a real glass has, and the composition may really crystallise or unmix. VASP then calculated the cells in r²SCAN at one k-point, without spin. A cell counts as relaxed if no force is over 0.15 eV/Å. For the moduli, our DFT code relaxed the atoms of this cell further, to a tolerance of 0.01 eV/Å, in r²SCAN at one k-point, at VASP's volume and with spin treated as in VASP. Atoms moved by up to 0.29 Å, so the moduli are of a slightly different structure from the other values'. Our DFT code then relaxed the atoms again under each of six strains, at ±1%. A cell gives no moduli if an atom then moves by over 0.15 Å. One k-point is coarse for a metal, so a finer mesh could move the moduli either way. The moduli are Voigt's averages, an upper bound. Neighbours are counted within the mean of their solid-angle shells, and their means are over the atoms. The mean bond length averages each kind of bond's median. The formation energy is from the elements' crystals and molecules, whose runs had their own cutoff and k-meshes, with no correction.", "check_against_measurements": {"summary": "Against measurements on amorphous metals, this method's mean error, and its root-mean-square error in a change, were: density 3% high and 9% (31 cases); Young's modulus 9% low and 17% (58 cases, and 2 with no value). Over amorphous materials of all sorts, they were 1% high and 2% for 50 bond lengths, and 1% high and 13% for 53 coordination numbers. No formation energy or thermal conductivity was compared. Magnetisations were compared almost only for alloys rich in Fe, Co and Ni. The spins start parallel, so a dilute alloy can keep a moment here and really be no ferromagnet, as Co₄₅Y₅₅ did, with 0.12 T. Moduli for which DFT relaxed the atoms under strain, as here, weren't compared with measurements. In those that were, a learned potential proposed how the atoms shift, which relaxes them less fully, and so gives stiffer values. So this record's method is probably further below measured moduli, on average, than that comparison shows.", "properties": {"density": {"bar": "missed, with an error in a change of 9%, against a bar of 5.5% and 80% for predicting no change", "least_change_taken_as_resolved": "10%"}, "Young's modulus": {"bar": "unchecked", "least_change_taken_as_resolved": "22%"}}}, "atoms_in_the_cell": {"Mo": 26, "Zr": 74}, "density_g_per_cm3": 7.225, "youngs_modulus_gpa": 54.178, "mean_coordination": 12.72, "mean_bond_length_angstrom": 3.126, "formation_energy_ev_per_atom": 0.131, "bulk_modulus_gpa": 106.605, "shear_modulus_gpa": 19.14, "failures": [], "structure_from_the_learned_potential": {"cubic_cell_side_angstrom": 12.865, "positions_angstrom": {"Mo": [[9.621, 11.051, 2.282], [2.195, 3.158, 4.395], [0.578, 7.103, 0.347], [7.764, 8.963, 3.629], [1.489, 7.958, 6.0], [10.947, 7.452, 12.208], [3.66, 11.882, 2.907], [12.578, 2.086, 2.128], [4.019, 5.193, 10.513], [3.667, 2.159, 11.931], [7.191, 0.346, 9.128], [8.638, 7.733, 11.172], [2.335, 0.774, 10.228], [7.494, 1.508, 4.473], [1.13, 7.795, 2.839], [12.521, 6.976, 4.752], [4.091, 11.548, 5.333], [11.704, 12.364, 7.439], [8.683, 0.089, 11.071], [12.122, 3.382, 10.388], [5.74, 5.244, 7.928], [9.159, 3.35, 5.013], [4.638, 9.803, 11.647], [12.437, 10.82, 9.375], [10.893, 5.061, 5.073], [0.172, 9.084, 11.239]], "Zr": [[2.345, 9.651, 0.864], [11.836, 9.59, 6.644], [1.56, 11.368, 7.281], [11.231, 3.406, 7.752], [10.98, 0.0, 0.557], [8.72, 8.728, 1.074], [5.384, 1.098, 1.491], [12.043, 9.658, 1.106], [8.623, 5.482, 0.306], [11.234, 0.647, 9.914], [2.954, 6.233, 8.066], [5.24, 4.445, 0.001], [3.102, 6.248, 4.586], [5.582, 10.863, 8.686], [8.728, 2.679, 9.411], [0.816, 1.559, 7.62], [5.153, 7.906, 9.421], [8.574, 6.016, 3.722], [9.717, 0.793, 3.212], [2.756, 10.708, 10.176], [6.027, 7.465, 12.369], [3.19, 12.32, 0.205], [12.115, 2.36, 4.856], [4.325, 9.076, 3.689], [6.222, 4.305, 4.941], [6.691, 12.561, 6.506], [2.764, 7.55, 11.239], [6.703, 2.575, 7.089], [11.112, 6.739, 2.14], [5.714, 10.238, 1.169], [6.081, 7.009, 5.919], [8.538, 5.162, 7.158], [6.684, 11.745, 3.484], [11.91, 12.101, 4.694], [10.325, 10.503, 11.57], [1.886, 0.432, 4.911], [4.144, 4.104, 2.691], [11.744, 6.447, 7.476], [7.028, 5.252, 10.308], [9.197, 11.158, 5.247], [0.635, 12.263, 2.143], [10.085, 5.362, 10.227], [0.551, 1.82, 12.26], [7.416, 3.239, 2.232], [10.813, 8.36, 9.39], [10.443, 3.697, 2.43], [0.229, 6.089, 10.354], [0.418, 11.7, 11.942], [7.846, 7.924, 8.482], [3.407, 6.888, 1.358], [6.086, 6.703, 2.597], [3.704, 3.521, 6.752], [0.718, 4.812, 2.792], [2.001, 3.428, 9.535], [9.402, 7.911, 5.929], [1.436, 10.148, 4.263], [7.321, 10.232, 11.069], [9.546, 1.021, 6.721], [5.132, 2.766, 9.701], [2.469, 1.901, 1.935], [4.765, 1.451, 4.542], [6.647, 9.691, 5.895], [9.178, 11.089, 8.456], [3.722, 9.175, 6.819], [3.889, 0.49, 7.852], [2.075, 4.536, 12.569], [10.973, 9.249, 3.75], [7.958, 12.479, 0.647], [1.09, 8.546, 8.66], [10.013, 2.584, 12.265], [0.877, 4.664, 6.238], [7.108, 2.341, 12.045], [11.887, 4.656, 0.005], [5.348, 12.727, 11.191]]}}, "structure_relaxed_by_dft": {"cubic_cell_side_angstrom": 12.856, "positions_angstrom": {"Mo": [[9.433, 10.982, 2.271], [2.062, 3.167, 4.42], [0.659, 7.034, 0.362], [7.75, 9.073, 3.305], [1.451, 8.012, 6.124], [10.993, 7.405, 12.204], [3.706, 11.87, 2.946], [12.658, 1.986, 2.289], [4.057, 5.142, 10.697], [3.579, 2.092, 11.964], [7.089, 0.432, 9.017], [8.305, 7.596, 10.998], [2.344, 0.68, 10.23], [7.485, 1.503, 4.494], [1.086, 7.901, 2.769], [12.497, 7.014, 4.79], [4.111, 11.57, 5.338], [11.798, 12.404, 7.406], [8.529, 0.112, 10.887], [12.102, 3.396, 10.484], [5.672, 5.122, 7.88], [9.102, 3.349, 5.054], [4.735, 9.789, 11.633], [12.411, 10.87, 9.362], [10.907, 5.096, 5.03], [0.242, 9.052, 11.218]], "Zr": [[2.405, 9.592, 0.787], [11.705, 9.594, 6.705], [1.589, 11.334, 7.359], [11.191, 3.465, 7.814], [11.002, 12.704, 0.654], [8.826, 8.569, 0.913], [5.433, 1.119, 1.491], [12.029, 9.578, 1.037], [8.626, 5.419, 0.218], [11.37, 0.711, 9.927], [2.998, 6.17, 8.178], [5.204, 4.347, 0.255], [3.028, 6.361, 4.621], [5.558, 10.894, 8.668], [8.754, 2.69, 9.443], [0.811, 1.561, 7.58], [5.26, 7.938, 9.383], [8.533, 5.893, 3.463], [9.675, 0.836, 3.192], [2.781, 10.657, 10.253], [5.945, 7.414, 12.445], [3.223, 12.274, 0.265], [12.057, 2.429, 4.931], [4.268, 9.123, 3.585], [6.336, 4.342, 4.972], [6.751, 12.485, 6.461], [2.812, 7.511, 11.207], [6.706, 2.571, 7.125], [11.114, 6.728, 2.148], [5.852, 10.251, 1.193], [6.01, 7.036, 6.016], [8.524, 5.233, 7.237], [6.673, 11.842, 3.473], [11.902, 12.162, 4.679], [10.248, 10.514, 11.514], [1.856, 0.428, 4.913], [4.208, 4.09, 2.96], [11.615, 6.501, 7.491], [6.901, 5.311, 10.237], [9.212, 11.197, 5.247], [0.687, 12.132, 2.168], [10.025, 5.423, 10.245], [0.531, 1.745, 12.385], [7.468, 3.187, 2.173], [10.85, 8.342, 9.489], [10.49, 3.66, 2.383], [0.241, 6.072, 10.336], [0.373, 11.657, 11.986], [8.02, 8.171, 8.273], [3.377, 6.779, 1.389], [5.991, 6.745, 2.736], [3.675, 3.581, 6.571], [0.714, 4.861, 2.807], [1.959, 3.397, 9.48], [9.339, 7.83, 5.587], [1.466, 10.152, 4.36], [7.318, 10.126, 10.941], [9.592, 1.052, 6.759], [5.038, 2.749, 9.696], [2.52, 1.91, 1.974], [4.779, 1.436, 4.547], [6.609, 9.661, 5.666], [9.264, 11.249, 8.466], [3.719, 9.204, 6.861], [3.895, 0.508, 7.818], [2.057, 4.473, 12.517], [11.142, 9.34, 3.717], [7.948, 12.528, 0.518], [1.124, 8.507, 8.687], [10.027, 2.427, 12.289], [0.867, 4.758, 6.356], [7.033, 2.428, 12.0], [11.945, 4.626, 0.024], [5.336, 12.691, 11.177]]}}, "run_times": ["tight r²SCAN relaxation in our DFT code, 6 runs (100 atoms): 33 to 126 s each on 16 vCPUs (AMD EPYC).", "r²SCAN relaxations in our DFT code at a strain of each sign, 31 runs (100 atoms): 78 to 238 s each on 16 vCPUs (AMD EPYC, Intel Xeon)."]}